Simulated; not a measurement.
{"formula": "RbLu(SO4)2", "space_group": "P2/c", "property": "orbital make-up of the electronic states", "method": {"name": "r²SCAN, with Löwdin's projections of the states", "program": "our DFT code", "known_error": "In our tests on 61 crystals, our DFT code and VASP agreed within 0.05 eV on a centre and 1 point on a share nine times in ten, but another choice of orbitals often changes a share by 10 to 60% of itself, and typically moves a centre by 0.1 eV, or by 0.3 for an early metal's d and 0.7 for a metal's p."}, "notes": ["Our DFT code projects the states on free atoms' orbitals, made orthogonal by Löwdin's method, and our own script averages over energy, so counts and shares are approximate.", "A shell's centre is the mean energy of the middle 80% of its filled states, over all its element's atoms, and its marks are the means around their 10% and 90% points. Its count includes its share of the bonds, so a formally empty shell has one too.", "What a shell has below the lowest energy that is counted, as in the 2s bands of N, O and F, is left out, so its count can be short.", "Energies are from the valence-band top, and states are counted down to −12 eV, or −17 for Rb 4p. A shell may have gaps between its marks, so its centre is a mean and needn't be a level. Weight in a distant band can pull a mark far out, and the centre too.", "The shares of the highest filled and the lowest empty state are means over any states that are degenerate with them. Those within 0.3 eV can differ, since a flatter band nearby can outweigh that state.", "The d shell of Lu is wide enough to take in part of the neighbours' states, so its weight in the filled states can be too high.", "r²SCAN puts Lu's filled 4f levels too high, so their centre is too shallow.", "These states are calculated without spin–orbit coupling, which would split Lu 4f and Rb 4p.", "The remaining notes are on the crystal's structure and ground state.", "The gap in r²SCAN is typically 20 to 30% too narrow, by our tests."], "caution": "Some of these results are doubtful; see the notes after them.", "structure": {"cell": {"a": 8.791, "b": 5.081, "c": 7.591, "beta": 95.73}, "sites": [["Rb", "2e", 0, 0.1866, 0.25], ["Lu", "2f", 0.5, 0.1025, 0.25], ["S", "4g", 0.286, 0.3228, 0.8424], ["O", "4g", 0.1441, 0.3166, 0.9234], ["O", "4g", 0.2812, 0.1515, 0.6832], ["O", "4g", 0.3257, 0.4044, 0.2971], ["O", "4g", 0.4191, 0.2077, 0.9597]], "relaxed_in": "r²SCAN", "starting_structure": "a calculated one from the Materials Project"}, "values": {"filled_shells": {"Rb 4p": {"electrons_per_atom": 6.0, "centre_eV": -7.79, "lower_mark_eV": -8.0, "upper_mark_eV": -7.4}, "Lu 5d": {"electrons_per_atom": 1.2, "centre_eV": -4.03, "lower_mark_eV": -7.9, "upper_mark_eV": -0.8}, "Lu 4f": {"electrons_per_atom": 14.0, "centre_eV": -1.93, "lower_mark_eV": -2.3, "upper_mark_eV": -1.7}, "S 3p": {"electrons_per_atom": 1.2, "centre_eV": -6.0, "lower_mark_eV": -6.8, "upper_mark_eV": -3.8}, "O 2p": {"electrons_per_atom": 4.9, "centre_eV": -2.71, "lower_mark_eV": -6.7, "upper_mark_eV": -0.3}}, "shares_within_0.3_eV_of_the_valence_band_top_percent": {"O 2p": 97, "Lu 4f": 1, "the rest": 1}, "shares_within_0.3_eV_of_the_conduction_band_bottom_percent": {"Lu 5d": 32, "O 2p": 6, "S 3p": 2, "the rest": 60}, "shares_of_the_highest_filled_state_percent": {"O 2p": 98, "Lu 4f": 1, "the rest": 1}, "shares_of_the_lowest_empty_state_percent": {"O 2p": 4, "Lu 5d": 1, "the rest": 95}}, "ground_state": {"method": "r²SCAN", "program": "our DFT code", "energy_above_hull_meV_per_atom": 0, "magnetic_order": "none"}, "notes_on_the_results": {"notes": ["The highest energy at which Rb 4p holds most of the states is −7.58 eV, and the next band begins 0.60 eV above that.", "The rest of the states lies in shells that aren't named, such as most elements' outer s, or in no orbital, as between the atoms. At the conduction-band bottom it is so large that the named shells are a poor description. Most metals' empty p shells aren't projected on, so their neighbours' counts and shares take in part of that weight."]}, "run_times": {"this_property": ["Our DFT code, r²SCAN single point with density of states (24 atoms, 60 k-points, 616-point k-mesh for the density of states): 44 s on 16 vCPUs (AMD EPYC)."]}}